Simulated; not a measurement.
{"formula": "MnCr2TiO6", "space_group": "R3", "property": "infrared spectrum", "method": {"name": "r²SCAN+U (U = 1.7 eV on Mn, 1 eV on Cr and 1.4 eV on Ti), from the harmonic vibrations at Γ and the Born charges, with those charges from Berry phases, and with the electronic permittivity in HSE06", "program": "dft", "known_error": "In our tests of r²SCAN on 200 measured infrared and Raman lines of 41 crystals, half of the frequencies were within 1.6% and nine in ten within 7%, soft ones worst, but no intensity was compared with a measurement; none of those tests was on a magnet."}, "notes": ["In our tests HSE06's electronic permittivity was 5% below the measured one in MnO, and 7 to 25% below PBEsol+U's in four oxides.", "By symmetry, the optical modes are 9A + 9E, seen in both Raman and infrared spectra.", "Only a few kinds of bond are examined in naming a mode's motion, so it may also stretch others.", "The lines are at their harmonic, transverse frequencies. Stability away from Γ wasn't calculated. Intensities are areas, averaged over directions and for a mole of the formula as it's written. A relative one has the largest as 100. Brackets give the direction of the field that is absorbed. Only the main shares of the kinetic energy are given.", "The remaining notes are on the crystal's structure and ground state.", "In our tests on oxides, the gap in r²SCAN with a U missed measured ones by 0.5 eV on average, and was about as often too wide as too narrow.", "r²SCAN+U can choose the wrong magnetic order, or give one to a crystal that really has none."], "structure": {"cell": {"a": 5.076, "c": 13.759}, "sites": [["Mn", "3a", 0, 0, 0], ["Cr", "3a", 0, 0, 0.2106], ["Cr", "3a", 0, 0, 0.7111], ["Ti", "3a", 0, 0, 0.5091], ["O", "9b", -0.0028, 0.3162, 0.1197], ["O", "9b", 0.0574, 0.6954, 0.2798]], "relaxed_in": "r²SCAN+U (U = 1.7 eV on Mn, 1 eV on Cr and 1.4 eV on Ti)", "starting_structure": "a calculated one from the Alexandria database"}, "values": {"infrared_active_lines": 18, "strongest_line_cm-1": 457, "its_intensity_km_per_mol": 2637, "total_intensity_km_per_mol": 10212, "highest_polar_longitudinal_frequency_cm-1": 747, "lines": [{"frequency_cm-1": 169, "symmetry": "A (∥ c)", "relative_intensity": 3, "raman_active": true, "kinetic_energy": "Mn 74%"}, {"frequency_cm-1": 219, "symmetry": "E (⊥ c)", "relative_intensity": 7, "raman_active": true, "kinetic_energy": "Mn 72%"}, {"frequency_cm-1": 251, "symmetry": "A (∥ c)", "relative_intensity": 10, "raman_active": true, "kinetic_energy": "Cr 53%, Ti 40%"}, {"frequency_cm-1": 277, "symmetry": "E (⊥ c)", "relative_intensity": 8, "raman_active": true, "kinetic_energy": "Cr 44%, Ti 39%, O 16%"}, {"frequency_cm-1": 302, "symmetry": "E (⊥ c)", "relative_intensity": 3, "raman_active": true, "kinetic_energy": "O 79%, Cr 17%"}, {"frequency_cm-1": 352, "symmetry": "A (∥ c)", "relative_intensity": 28, "raman_active": true, "kinetic_energy": "O 65%, Cr 35%"}, {"frequency_cm-1": 354, "symmetry": "E (⊥ c)", "relative_intensity": 12, "raman_active": true, "kinetic_energy": "Cr 44%, O 37%, Ti 17%"}, {"frequency_cm-1": 402, "symmetry": "A (∥ c)", "relative_intensity": 3, "raman_active": true, "kinetic_energy": "Cr 44%, O 31%, Ti 22%"}, {"frequency_cm-1": 403, "symmetry": "E (⊥ c)", "relative_intensity": 18, "raman_active": true, "kinetic_energy": "O 66%, Cr 28%"}, {"frequency_cm-1": 420, "symmetry": "A (∥ c)", "relative_intensity": 7, "raman_active": true, "kinetic_energy": "O 91%"}, {"frequency_cm-1": 457, "symmetry": "E (⊥ c)", "relative_intensity": 100, "raman_active": true, "kinetic_energy": "O 81%", "motion": "stretches Cr–O"}, {"frequency_cm-1": 479, "symmetry": "A (∥ c)", "relative_intensity": 38, "raman_active": true, "kinetic_energy": "O 87%", "motion": "stretches Cr–O"}, {"frequency_cm-1": 488, "symmetry": "E (⊥ c)", "relative_intensity": 55, "raman_active": true, "kinetic_energy": "O 90%", "motion": "stretches Cr–O"}, {"frequency_cm-1": 506, "symmetry": "A (∥ c)", "relative_intensity": 26, "raman_active": true, "kinetic_energy": "O 81%", "motion": "stretches Ti–O"}, {"frequency_cm-1": 556, "symmetry": "E (⊥ c)", "relative_intensity": 63, "raman_active": true, "kinetic_energy": "O 90%", "motion": "stretches Cr–O and Ti–O"}, {"frequency_cm-1": 591, "symmetry": "E (⊥ c)", "relative_intensity": 0, "raman_active": true, "kinetic_energy": "O 95%", "motion": "stretches Cr–O"}, {"frequency_cm-1": 634, "symmetry": "A (∥ c)", "relative_intensity": 6, "raman_active": true, "kinetic_energy": "O 99%", "motion": "stretches Cr–O and Ti–O"}, {"frequency_cm-1": 672, "symmetry": "A (∥ c)", "relative_intensity": 0, "raman_active": true, "kinetic_energy": "O 100%", "motion": "stretches Cr–O"}]}, "ground_state": {"method": "r²SCAN+U", "program": "dft", "energy_above_hull_meV_per_atom": 48, "magnetic_order": "ferrimagnetic"}, "notes_on_the_results": {"notes": ["The Born charges, as means over directions and each element's atoms, are 2.51 for Mn, 3.29 for Cr, 5.16 for Ti and −2.38 for O. A line's dipole needn't follow from the mean Born charges, since their principal values run from 2.55 to 4.13 for Cr and from −3.56 to −1.20 for O."]}, "run_times": {"this_property": ["r²SCAN+U finite-difference Γ-point phonons with their ground state (10 atoms, 162 k-points, spin-polarised): 81 s on 16 vCPUs (AMD EPYC).", "r²SCAN+U single point with Berry-phase polarisation (10 atoms, 6×6×6 k-mesh, spin-polarised): 24 s on 4 vCPUs (Intel Xeon).", "r²SCAN+U single point with Berry-phase polarisation, 20 runs (10 atoms, 6×6×6 k-mesh, spin-polarised): 9 to 32 s each on 16 vCPUs, summing to 5.7 min.", "HSE06 single point (10 atoms, 50 k-points, spin-polarised): 14 s on 16 vCPUs (AMD EPYC).", "HSE06 DFPT permittivity and Born charges with their ground state (10 atoms, 50 k-points, further k-points of its own for the field's response, spin-polarised): 86 s on 16 vCPUs (AMD EPYC).", "Together these used 2.4 vCPU-hours."]}}